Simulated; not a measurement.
{"fragment": "Al(CH3)2F", "formula": "AlC2H6F", "face": "CoAl(110)", "about": "Part of a network of reactions for the thermal atomic layer deposition of CoAl on itself. The slab was cut from the crystal at rev-vdW-DF2's lattice (a = 2.839 Å), and is 6.2 Å thick, with its lowest 50% of atoms held and Al and Co outermost. It's the face that NiAl and RhAl have lowest in rev-vdW-DF2, and its surface energy is 5% above that of CoAl's own lowest, (210), at the middle of the film's range of chemical potentials. In rev-vdW-DF2's tests of this slab with Cl, CO and an adatom, a finer k-mesh than the energies' moved an energy of adsorption by up to 0.02 eV (0.8%), a wider cell (where the site was the same) by 0.006 eV (0.3%), and more held layers by 0.04 eV (1.9%), where the percentages are of those energies' mean size. The clean slab has no moment in rev-vdW-DF2, but r²SCAN+rVV10 has a magnetic state that is 41 meV an atom lower, which isn't used.", "method": "Plane-wave PAW DFT. rev-vdW-DF2 made the structures and vibrations, from starts that learned potentials proposed, and r²SCAN+rVV10, optB88-vdW and RPBE are single points on those structures. optB88-vdW is close kin to rev-vdW-DF2, so their agreement shows little, and RPBE has no dispersion, so it binds large fragments too weakly. A star marks what is adsorbed. Each fragment is alone in its cell on a clean face, where a film that grows is crowded and rough. Energies are electronic, with no zero-point energy unless they say so. The slab is Al32Co32, with its lowest 32 atoms held, in a cell of 0.91 nm² by 25 Å, with a dipole correction. Its k-mesh is 2×2 shifted for structures and 3×3 shifted for energies, which are extrapolated from a Gaussian smearing of 0.2 eV. Each energy had a search for lower electronic states. rev-vdW-DF2's also tested for a magnet, and the other methods have spin only where it found one. Free molecules and solids were relaxed in rev-vdW-DF2 too, in cells and meshes of their own, and each method has one cutoff for them and the slab. Atoms count as bonded within 1.22 times the sum of their covalent radii plus 0.1 Å, and hollows of different stacking aren't told apart. Wavenumbers are with the slab held still, so by the reduced mass the stretch of a bond to one of its atoms is too low, by up to about half where that atom is much the lighter.", "search": "The learned potential PET-MAD relaxed 112 starts, which were made by docking it at random sites. It then tried 64 changes to the lowest. Another learned potential relaxed 144 more starts. DFT relaxed 6 of the proposed structures. Its state came from none of those searches' starts, but from a second search or a saddle's descent.", "known_errors": ["Against 9 binding energies of H, O and small molecules on Ru, Rh and Ir, derived from measurements, the mean absolute error was 0.33 eV (29% of the mean size) in rev-vdW-DF2, 0.49 (43%) in r²SCAN+rVV10, 0.33 (29%) in optB88-vdW and 0.29 (25%) in RPBE. In rev-vdW-DF2, all of them were too strong. RPBE's error is mostly that of NH₃ and two alkanes, which it binds too weakly or not at all. In rev-vdW-DF2, 7 differences between them of over 0.2 eV (0.61 on average) were 25% off, and 100% had the right sign. So rev-vdW-DF2 missed our pass mark (0.2 eV and 25%, with differences under 50% off and 85% right in sign). Trends between faces are barely tested. No measured case had a halogen, a precursor or a large ligand, or was on Mo or a compound.", "In all 26 whole reactions that were checked against tabulated enthalpies (of metal halides, carbonyls and RuO₄), all four methods put the way from the gaseous precursor to the film too far uphill, by a mean 1.6 to 1.9 eV a molecule (47% to 57% of the mean size). Their spread doesn't show this error, and how it's shared among the steps is unknown.", "A random 75 early fragments were searched again, about three times as hard and from another seed. In rev-vdW-DF2 that found a state over 0.1 eV lower (3% of a mean formation energy) in 6 of them, by at most 0.8 eV. The larger ones among them had had about 50 to 65 starts on PET-MAD, where later ones have 112."], "first_starts_that_became_something_else_on_PET-MAD": {"Al(CH3)F* + CH3*": 38, "Al(CH3)* + CH3* + F*": 1}, "adsorption_energy_eV": {"reaction": "Al(CH3)2F(g) → Al(CH3)2F*", "rev-vdW-DF2": -1.25, "r²SCAN+rVV10": -1.38, "optB88-vdW": -1.33, "RPBE": -0.47, "range": "0.91 eV, 82% of their mean size (0.13 eV without RPBE)", "signs": "agree"}, "formation_energy_eV": {"reaction": "Al(solid) + 2 CH4(g) + HF(g) → Al(CH3)2F* + 1.5 H2(g)", "rev-vdW-DF2": -1.35, "r²SCAN+rVV10": -1.37, "optB88-vdW": -1.67, "RPBE": -0.43, "range": "1.24 eV, 103% of their mean size (0.32 eV without RPBE)", "signs": "agree"}, "desorption": {"about": "Whole, by detailed balance with an ideal gas, assuming that every collision sticks with no barrier, on 15 sites a nm². It may react sooner. The adsorbate's atoms vibrate harmonically on a rigid slab, with imaginary modes and those under 50 cm⁻¹ raised to that, which understates the entropy of what is loosely bound.", "°C": [200, 300, 400], "rev-vdW-DF2_zero_point_change_on_adsorbing_eV": 0.01, "free_energy_of_adsorption_at_10_Pa_eV": {"rev-vdW-DF2": [0.07, 0.33, 0.6], "r²SCAN+rVV10": [-0.06, 0.21, 0.47], "optB88-vdW": [-0.01, 0.25, 0.52]}, "log10_rate_constant_per_s": {"rev-vdW-DF2": [4.7, 6.9, 8.4], "r²SCAN+rVV10": [3.4, 5.8, 7.4], "optB88-vdW": [3.8, 6.1, 7.8], "range": [1.3, 1.1, 1.0]}, "unbound_at_this_structure_or_too_weakly_bound_for_a_rate_in": ["RPBE"]}, "in_rev-vdW-DF2": {"bonded": "Al to 1 Al and 1 Co; F to 1 Al", "bonds_to_the_slab_Å": {"Al1–Co(s)": [2.54], "Al1–Al(s)": [2.93], "F10–Al(s)": [1.86]}, "own_bonds_Å": {"Al1–C2": 1.98, "Al1–C6": 1.98, "Al1–F10": 1.87}, "bader_charge_e": -0.23, "bader_charges_e": {"Al1": 2.2, "C2": -0.7, "C6": -0.71, "F10": -0.95}, "work_function_eV": {"clean": 5.0, "with_it": 5.22}, "d_band_centre_of_the_bonded_atoms_when_clean_eV": -0.72, "largest_move_of_a_slab_atom_Å": 0.26, "wavenumbers_cm-1": "24 66 76 105 120 136 145 159 185 204 351 413 547 560 591 640 660 687 1155 1168 1385 1389 1394 1398 2901 2906 2972 2978 2984 2986", "structure_Å": "Al1 0.00 0.00 2.31; C2 -1.48 -0.93 3.24; H3 -2.48 -0.67 2.88; H4 -1.38 -2.02 3.17; H5 -1.45 -0.66 4.32; C6 1.75 0.09 3.23; H7 2.35 -0.82 3.12; H8 2.37 0.94 2.89; H9 1.57 0.23 4.31; F10 -0.58 1.77 2.11; Al(s) -0.73 1.97 0.26; Co(s) 0.10 -0.36 -0.21"}, "doubts": ["Some of these results are doubtful; see the notes after them."], "notes_on_the_results": {"doubts": ["In DFT 5 of its 6 starts didn't stay whole, and the lowest of those became Al(CH3)F* + CH3*, so this minimum may be a high and short-lived one, whose energy is no guide to how strongly the face binds it."]}, "run_times": ["a search for a fragment's poses with the learned potential PET-MAD (74 atoms): 471 s on 16 vCPUs (AMD EPYC).", "relaxations with a learned potential, and not DFT (74 atoms): 18 s on one shared H100.", "rev-vdW-DF2 relaxation of a slab, 7 runs (64 to 74 atoms): 17 to 350 s each on 16 vCPUs (AMD EPYC, Intel Xeon).", "rev-vdW-DF2 single point on a slab, with a search for lower electronic states, 3 runs (64 to 74 atoms): 11 to 289 s each on 16 vCPUs (AMD EPYC).", "r²SCAN+rVV10 single point on a slab, with a search for lower electronic states, 2 runs (64 to 74 atoms): 66 to 82 s each on 16 vCPUs (AMD EPYC).", "optB88-vdW single point on a slab, with a search for lower electronic states, 2 runs (64 to 74 atoms): 23 to 32 s each on 16 vCPUs (AMD EPYC).", "RPBE single point on a slab, with a search for lower electronic states, 2 runs (64 to 74 atoms): 18 to 21 s each on 16 vCPUs (AMD EPYC).", "rev-vdW-DF2 force constants of an adsorbate by finite differences in the DFT code, 2 runs (74 atoms): 261 to 487 s each on 16 vCPUs (AMD EPYC)."]}